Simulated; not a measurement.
{"formula": "Mn3O4F2", "space_group": "P-1", "property": "magnetic moments under pressure", "method": {"name": "r²SCAN+U (U = 1.7 eV on Mn), from cells of slightly less and more volume with the shape and atoms relaxed, at 0 K", "program": "dft", "known_error": "In our tests of r²SCAN on three strongly magnetic metals, the net moment's fall with pressure was within 12% of the measured one in two of them, but three times too small in YFe₂, and in 29 crystals whose d ln m/d ln V was 1 or more, another meta-GGA found no magnetic order in half, and typically differed by a factor of two in the rest."}, "notes": ["The remaining notes are on the crystal's structure and ground state.", "r²SCAN+U can choose the wrong magnetic order, or give one to a crystal that really has none."], "caution": "The crystal's structure or ground state is in some doubt; see the notes after the results.", "structure": {"cell": {"a": 5.41, "b": 5.436, "c": 7.089, "alpha": 74.11, "beta": 72.48, "gamma": 72.82}, "sites": [["Mn", "1a", 0, 0, 0], ["Mn", "1b", 0, 0, 0.5], ["Mn", "2i", 0.3534, 0.3544, 0.1721], ["Mn", "2i", 0.3577, 0.2947, 0.6594], ["O", "2i", 0.1081, 0.0874, 0.7094], ["O", "2i", 0.312, 0.6938, -0.0003], ["O", "2i", 0.3531, 1.0077, 0.3276], ["O", "2i", 0.4374, 0.4577, 0.363], ["F", "2i", 0.024, 0.5955, 0.6826], ["F", "2i", 0.2366, 0.2468, 0.9768]], "relaxed_in": "r²SCAN+U (U = 1.7 eV on Mn)", "starting_structure": "a calculated one from the Materials Project"}, "values": {"log_moment_slope_with_log_volume": 0.34, "hydrostatic_bulk_modulus_GPa": 173}, "ground_state": {"method": "r²SCAN+U", "program": "dft", "energy_above_hull_meV_per_atom": 42, "magnetic_order": "ferromagnetic", "kind_of_order_is_decided_in_this_method": false}, "notes_on_the_results": {"notes": ["With 2% less and more volume (steps of 0.02 in ln V), and the shape and atoms relaxed, in the same magnetic order, the pressure changes by +3.66 and −3.27 GPa, which is a bulk modulus of 173 GPa. Each 1% of volume changes a by 0.31%, b by 0.37% and c by 0.32%, and the angles too.", "The integral of the spin density's size, which is 1.32 μB per atom, changes by −0.66% when squeezed and by +0.71% when stretched, so d ln m/d ln V is 0.34. The net moment doesn't change.", "The remaining notes are on the crystal's structure and ground state.", "Another structure of this formula, one from the Materials Project in space group P-1 too but with its atoms arranged differently, lies 6 meV per atom below the crystal.", "The gap depends on the magnetic order: on the k-points of the final runs in r²SCAN+U, an order with opposed spins at +14.5 meV per Mn has a gap of about 0.7 eV, where the given order has none.", "The crystal comes out as a metal with its U, which suits insulators: a U favours moments, and an order of charges or orbitals that would open a gap can be missed."]}, "run_times": {"this_property": ["r²SCAN+U relaxation in a fixed cell, 9 runs (18 atoms, 486 k-points, spin-polarised): from 1.9 min (3 steps) to 6.2 min (5 steps) on 16 vCPUs (Intel Xeon), summing to 35 min."]}}